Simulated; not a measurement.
{"formula": "Cu2CdGeTeS3", "space_group": "Cm", "property": "point defect", "of": {"defect": "S vacancy", "site": ["S", "2a", 0.8784, 0, 0.7346]}, "method": {"name": "r²SCAN supercell at one k-point, searched from several starting structures in PBEsol, corrected for its size, and set against HSE06's band edges", "program": "VASP 6.6.1, with our DFT code for the band edges and the permittivity, and pydefect 0.10.1 for the correction", "known_error": "Seven anion vacancies' levels were 0.6 eV from measured ones on average; formation energies were 0.5 eV off for Schottky and Frenkel pairs, nearly all in halides, and a like calculation of neutral oxygen vacancies was 0.8 eV off."}, "notes": ["The remaining notes are on the crystal's structure and ground state.", "r²SCAN puts Cu's and Ag's filled d levels too high, so such a compound's gap is typically 0.6 to 1.1 eV too narrow, and can close."], "caution": "Some of these results are doubtful; see the notes after them.", "values": {"host_band_gap_eV": 1.2, "stable_charges": [0], "further_charges_may_be_stable": true, "transition_levels": [], "formation_energy_with_fermi_level_at_valence_band_top_eV": {"0": 1.02}, "formation_energy_with_fermi_level_in_mid_gap_eV": 1.02, "growth_for_these_energies": {"favours_the_defect": "most", "chemical_potentials_from_elements_at_0_K_eV": {"S": -0.64}, "in_equilibrium_with": ["the phases into which the crystal would decompose, in its place", "elemental Ge", "solid CdTe from the Materials Project", "solid GeTe from Alexandria", "solid Cu₅Ge₂S₇ (structure by analogy)", "solid Cu₂CdGeS₄ from the Materials Project"]}, "opposite_growth": {"chemical_potentials_from_elements_at_0_K_eV": {"S": -0.57}, "in_equilibrium_with": ["the phases into which the crystal would decompose, in its place", "solid CdTe from the Materials Project", "solid GeTe from Alexandria", "solid Cu₅Ge₂S₇ (structure by analogy)", "solid Cu₂CdGeS₄ from the Materials Project", "solid GeS₂ from the Materials Project"], "adds_to_formation_energy_eV": 0.07}}, "structure": {"cell": {"a": 8.033, "b": 7.992, "c": 6.672, "beta": 125.58}, "sites": [["Cu", "4b", 0, 0.2234, 0], ["Cd", "2a", 0.4881, 0, 0.4547], ["Ge", "2a", 0.9656, 0, 0.4669], ["Te", "2a", 0.3575, 0, 0.7596], ["S", "2a", 0.8784, 0, 0.7346], ["S", "4b", 0.3474, 0.2754, 0.2073]], "relaxed_in": "r²SCAN", "starting_structure": "a calculated one from the Open Quantum Materials Database"}, "ground_state": {"method": "r²SCAN", "program": "our DFT code", "energy_above_hull_meV_per_atom": 41, "magnetic_order": "none"}, "notes_on_the_results": {"notes": ["Charges from +2 to 0 were calculated, in a supercell of 48 atoms whose images lie 10.4 Å apart. There, at one mean-value k-point, away from Γ, VASP relaxed seven defect structures with PBEsol, and then, with r²SCAN, the best at each charge that the defect held. A relaxation stops, often at its first step in the second functional, once it is predicted to gain under 4 meV more in the first or 8 meV in the second, and that gain is counted. One that runs out of steps may have up to 50 meV left. The size correction (after Kumagai and Oba) uses a static permittivity of 11.2 to 11.7 by axis, from our DFT code's perturbation theory with r²SCAN. That functional gives this crystal a direct gap of only 0.50 eV, so the permittivity is a rough one, from a coarse k-mesh that avoids the points of high symmetry. Of two sites it is on the one that is lowest at a charge of +2, by 0.09 eV in PBEsol. Its other charges were started only there, and on another site its levels may differ.", "Aligned by the mean electrostatic potential, HSE06's valence-band top lies 0.57 eV below r²SCAN's, and its conduction-band bottom 0.12 eV above r²SCAN's, whose gap is 0.51 eV with the supercell's settings. These values leave out spin–orbit coupling, which hardly changes the ground state's gap. Unless it is said below, a deep level stays put while those edges move, so its depth changes by that edge's shift.", "The defect is neutral at every Fermi level, with no level in the gap.", "At a charge of 0, its nearest Ge (at first 2.27 Å away) moves about 0.25 Å inwards, its 2 nearest Cu (at first 2.29 Å away) move about 0.65 Å outwards, and its nearest Cd (at first 2.55 Å away) moves about 0.45 Å inwards.", "These energies put the crystal 41 meV per atom above its competing phases of other formulas, so it is taken as level with them, which narrows the chemical potentials' range or fixes them.", "No run was made at a negative charge, since the search stops where PBEsol shows no level of the defect's own for more electrons, so such a state isn't ruled out."]}, "run_times": {"this_property": ["Our DFT code, r²SCAN single point (8 atoms, 60 k-points): 6 s on 4 vCPUs (AMD EPYC).", "Our DFT code, HSE06 single point with band energies (8 atoms, 80 k-points, bands at 1 k-point): 44 s on 16 vCPUs (AMD EPYC).", "Our DFT code, r²SCAN single point with band energies (8 atoms, 5×5×5 k-mesh, bands at 4 k-points): 11 s on 4 vCPUs (AMD EPYC).", "Our DFT code, r²SCAN DFPT permittivity and Born charges with their ground state (8 atoms, 48 k-points): 69 s on 16 vCPUs (AMD EPYC).", "Our DFT code, r²SCAN DFPT Γ-point phonons with their ground state (8 atoms, 48 k-points): 9.9 min on 16 vCPUs (AMD EPYC).", "pydefect, finite-size charge corrections, 4 runs: 2 s each on 4 vCPUs, summing to 8 s.", "Its runs, timed or not, include those on the perfect crystal, and any on an element, but not those behind its hull of competing phases."]}}